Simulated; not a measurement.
{"formula": "Ta6NbMo2", "space_group": "C2/m", "property": "electric field gradients and quadrupole couplings", "method": {"name": "r²SCAN", "program": "dft", "known_error": "In our tests on 74 crystals, 83 quadrupole couplings of various elements lay typically 10% from the measured ones, and within 25% four times in five, though small ones can be far off."}, "notes": ["The gradients are for atoms at rest. Vzz is the tensor's principal value of largest size. A coupling is the size of eQVzz/h, for the isotope's tabulated quadrupole moment Q (Stone, IAEA, INDC(NDS)-0833, 2021). A site's number counts its element's sites in the structure's order.", "Spin–orbit coupling is left out, which can move the gradients at and beside Ta. In our tests it moved some heavy elements' by next to nothing, and Bi's in Bi₂Se₃ by over half."], "caution": "Some of these results are doubtful; see the notes after them.", "structure": {"cell": {"a": 10.351, "b": 3.243, "c": 9.862, "beta": 108.24}, "sites": [["Ta", "4i", 0.01, 0, 0.3321], ["Ta", "4i", 0.328, 0, 0.1159], ["Ta", "4i", 0.33, 0, 0.4347], ["Nb", "2a", 0, 0, 0], ["Mo", "4i", 0.333, 0, 0.7792]], "relaxed_in": "r²SCAN", "starting_structure": "a calculated one from the Alexandria database"}, "values": {"sites": {"Ta1": {"Vzz_1e21_V_per_m2": -2.43, "asymmetry": 0.93, "isotope": "181Ta", "quadrupole_coupling_size_MHz": 186, "highest_NQR_line_MHz": 36.2}, "Ta2": {"Vzz_1e21_V_per_m2": -2.42, "asymmetry": 0.37, "isotope": "181Ta", "quadrupole_coupling_size_MHz": 185, "highest_NQR_line_MHz": 39.1}, "Ta3": {"Vzz_1e21_V_per_m2": -1.43, "asymmetry": 0.37, "isotope": "181Ta", "quadrupole_coupling_size_MHz": 109, "highest_NQR_line_MHz": 23.1}, "Nb": {"Vzz_1e21_V_per_m2": 3.45, "asymmetry": 0.76, "Vzz_axis": "along b", "isotope": "93Nb", "quadrupole_coupling_size_MHz": 26.7, "highest_NQR_line_MHz": 4.23}, "Mo": {"Vzz_1e21_V_per_m2": -2.68, "asymmetry": 0.24, "isotope": "95Mo", "quadrupole_coupling_size_MHz": 1.43, "highest_NQR_line_MHz": 0.424}}}, "ground_state": {"method": "r²SCAN", "program": "dft", "energy_above_hull_meV_per_atom": 17, "magnetic_order": "none"}, "notes_on_the_results": {"notes": ["By Löwdin's projections, Nb's d orbitals hold 4.31 electrons, and dxy + dx²−y² − (dxz + dyz)/2 − dz² is +0.02, with z along the axis of Vzz. These counts move charge from anions to cations, so they compare only between sites with like neighbours, and to about 0.03 electron. A positive imbalance makes Vzz more positive, but uneven p orbitals, which aren't counted, often outweigh it.", "At Ta1, Ta2, Ta3 and Mo, a coarser mesh of k-points may change the gradient by up to a quarter, or by 0.04 × 10²¹ V/m² where it is small.", "Where the asymmetry is near 1, Vzz's sign and axis say little."]}, "run_times": {"this_property": ["r²SCAN single point with electric field gradients, 2 runs (9 atoms): 16 s (1,200 k-points) and 29 s (2,625 k-points) on 16 vCPUs (AMD EPYC).", "r²SCAN single point (9 atoms, 576 k-points): 14 s on 16 vCPUs (AMD EPYC).", "Together these used 16 vCPU-minutes."]}}